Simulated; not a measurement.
{"formula": "GeAs", "space_group": "R3m", "property": "one free layer's structure and bands, and the energy to peel it off the crystal", "method": {"name": "r²SCAN+rVV10, with HSE06 for the gap that is marked so", "program": "dft", "known_error": "In our tests its exfoliation energies lay within the wide scatter of measurements for three crystals and 35% under the one measurement for a fourth, the gaps of 11 monolayers were on average a fifth narrower than tunnelling spectra give on a substrate (which itself narrows them), and the ionisation energies of three dichalcogenides were within 0.15 eV of the usual values on a substrate, so that with the narrow gaps their affinities came out 0.4 to 0.6 eV too large, while wide-gap BN's ionisation energy was 1.5 eV too small. Those tests were all without HSE06."}, "notes": ["The layer's values leave out spin–orbit coupling.", "The layer was relaxed with about 14 Å of vacuum between its images, keeping its symmetry, and wasn't tested for distortions or unstable vibrations. Its cell is converged to about 0.3% by its stress, with any steps made between relaxations in fixed cells.", "The space group and the ground state are the bulk crystal's, as are the sizes of the errors in the later notes, though their warnings about the method hold for the layer too."], "caution": "Some of these results are doubtful; see the notes after them.", "values": {"exfoliation_energy_meV_per_Å2": 17.5, "exfoliation_energy_meV_per_atom": 54, "layer_band_gap_eV": 1.57, "layer_gap_is_direct": false, "layer_least_direct_gap_eV": 2.17, "layer_valence_top_at": "Γ", "layer_conduction_bottom_at": "M", "layer_band_gap_hse06_eV": 1.95, "layer_ionisation_energy_eV": 5.65, "layer_electron_affinity_eV": 4.08, "layer_magnetic_order": "none", "layer_thickness_between_outermost_nuclei_Å": 4.7, "layer_strain_when_freed_percent": -0.3, "layer_spacing_in_the_crystal_Å": 7.86, "shortest_contact_between_layers_Å": 3.84}, "structure": {"free_layer": {"layer_group_in_its_standard_setting": "p-6m2", "cell": {"a": 3.752, "b": 3.752, "gamma": 120.0}, "columns": ["element", "x", "y", "height_Å"], "atoms": [["Ge", 0.6667, 0.3333, -1.226], ["Ge", 0.6667, 0.3333, 1.226], ["As", 0.0, 0.0, -2.352], ["As", 0.0, 0.0, 2.352]], "relaxed_in": "r²SCAN+rVV10"}, "bulk_crystal": {"cell": {"a": 3.765, "c": 23.591}, "sites": [["Ge", "3a", 0, 0, 0], ["Ge", "3a", 0, 0, 0.104], ["As", "3a", 0, 0, 0.2858], ["As", "3a", 0, 0, 0.4849]], "relaxed_in": "r²SCAN+rVV10", "starting_structure": "a calculated one from the Alexandria database"}}, "ground_state": {"method": "r²SCAN+rVV10", "program": "dft", "energy_above_hull_meV_per_atom": 20, "magnetic_order": "none"}, "notes_on_the_results": {"notes": ["Where the edges lie is less sure than the gap, since other valleys may come close.", "In HSE06, by the DFT code, at the same positions and without spin–orbit coupling, the layer's gap is 1.95 eV, indirect by 0.61 eV. The crystal's gap in HSE06 is 0.22 eV.", "The shortest contact between the crystal's layers is As–As, which may be partly a chemical bond, unlike those in the van der Waals crystals of our tests.", "The remaining notes are on the crystal's structure and ground state.", "The crystal lies 20 meV per atom above another structure of this formula, one from the Materials Project in space group C2/m.", "The ground state's bands, in r²SCAN+rVV10, touch or overlap only slightly, and that functional can close a real gap."]}, "run_times": {"this_property": ["r²SCAN+rVV10 single point, 3 runs (4 atoms): from 5 s (36 k-points, cell with vacuum) to 42 s (2,025 k-points) on 4 vCPUs, summing to 57 s.", "r²SCAN+rVV10 single point (4 atoms, 2,025 k-points): 19 s on 16 vCPUs (AMD EPYC).", "r²SCAN+rVV10 relaxation in a fixed cell, 3 runs (4 atoms, 225 k-points, cell with vacuum): from 12 s (2 steps) to 14 s (4 steps) on 4 vCPUs (Intel Xeon), summing to 39 s.", "r²SCAN+rVV10 single point with band energies, 3 runs (4 atoms, 36 k-points, cell with vacuum): from 7 s (bands at 10 k-points) to 13 s (bands at 56 k-points) on 4 vCPUs, summing to 31 s.", "HSE06 single point with band energies, 3 runs (4 atoms): from 15 s (72 k-points, bands at 1 k-point, cell with vacuum) to 26 s (196 k-points, bands at 3 k-points) on 16 vCPUs, summing to 59 s.", "Together these used 29 vCPU-minutes."]}}